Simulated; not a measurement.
{"formula": "Hf3Fe2Pd", "space_group": "P4/mmm", "property": "magnetic ground state among collinear orders", "method": {"name": "r²SCAN", "program": "dft", "known_error": "On metals of V to Ni other than oxides and halides in our tests, it told rightly whether a magnet has a net moment or is an antiferromagnet in 82 of 96, made strong magnets' net moments 14% too large on average, and gave moments to 13 of 22 that have no magnetic order. Its competing phases and elements may have used any of our builds. Put on one zero, their energies agreed within 0.13 meV per atom in nine of ten, but about one magnetic run in fifty ended in another state."}, "notes": ["The moments are spins alone, and a site's is that within a sphere whose radius is about 0.4 of its atom's shortest bond.", "A label such as Hf1 counts that element's sites, in the structure's order.", "The values with spin–orbit coupling rest on a further run, with no atom moved and the spins started along c. All the others leave it out.", "The polarisation is averaged over about 0.1 eV.", "Moments that are too large can reverse the polarisation's sign, as they do in iron.", "r²SCAN puts the magnetic metals Cr, Fe and Co too low in energy beside many of their compounds, so one that has been made can seem unstable, most of all where that element is among its competing phases.", "In our tests r²SCAN made most magnetic metals' net moments too large, a few by over half. A weak moment can be several times too large, and even a large one may not be real."], "caution": "Some of these results are doubtful; see the notes after them.", "structure": {"cell": {"a": 3.202, "c": 9.686}, "sites": [["Hf", "1a", 0, 0, 0], ["Hf", "2g", 0, 0, 0.3187], ["Fe", "2h", 0.5, 0.5, 0.1677], ["Pd", "1d", 0.5, 0.5, 0.5]], "relaxed_in": "r²SCAN", "starting_structure": "a calculated one from the Alexandria database"}, "values": {"magnetic_order": "ferromagnetic", "kind_of_order_is_decided_in_this_method": true, "net_moment_μB_per_formula_unit": 1.5, "magnetisation_T": 0.18, "site_moments_μB": {"Hf1": -0.35, "Hf2": -0.2, "Fe": 1.51, "Pd": 0.06}, "spin_polarisation_at_fermi_level_percent": 32, "with_spin_orbit": {"sizes_of_spin_moments_μB": {"Hf": {"from": 0.21, "to": 0.35}, "Fe": 1.53}, "net_spin_moment_μB_per_formula_unit": 1.53}, "without_it_on_the_same_k_points": {"sizes_of_spin_moments_μB": {"Hf": {"from": 0.21, "to": 0.36}, "Fe": 1.53}, "net_spin_moment_μB_per_formula_unit": 1.53}, "list_of_orders": [{"order": "parallel spins", "energy_meV_per_magnetic_atom": 0}, {"order": "spins opposed in none of the Fe–Fe pairs at 3.20 Å, none at 3.25 Å and all at 6.45 Å", "energy_meV_per_magnetic_atom": 13.7}, {"order": "spins opposed in none of the Fe–Fe pairs at 3.20 Å, all at 3.25 Å and none at 6.45 Å", "energy_meV_per_magnetic_atom": 40}, {"order": "spins opposed in 1/4 of the Fe–Fe pairs at 3.20 Å, none at 3.25 Å and none at 6.45 Å", "energy_meV_per_magnetic_atom": 59}, {"order": "spins opposed in all of the Fe–Fe pairs at 3.20 Å, none at 3.25 Å and none at 6.45 Å", "energy_meV_per_magnetic_atom": 144}]}, "ground_state": {"method": "r²SCAN", "program": "dft", "energy_above_hull_meV_per_atom": 64}, "notes_on_the_results": {"notes": ["By their coarse meshes of k-points, the list's energies can be several meV off.", "The opposed moments on Hf are too small to count in the order's name, and over 0.5 μB they would make it ferrimagnetic.", "This is the lowest state found from 20 collinear starts. The list's distances and energies, per Fe, are from rougher runs with fewer k-points, on the structure relaxed from parallel spins. With the two compared states relaxed and with the full k-points, the best other state lies 7.9 meV per Fe higher. The list leaves out further states, from +63 up."]}}